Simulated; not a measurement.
{"formula": "K3PdSc2O6", "space_group": "C2/m", "property": "relaxed structure and formation energy", "method": {"name": "r²SCAN", "program": "dft", "known_error": "On oxides and halides in our tests, it missed measured formation enthalpies by 0.07 eV per atom and volumes by 1% on average. Its competing phases and elements may have used any of our builds. Put on one zero, their energies agreed within 0.13 meV per atom in nine of ten, but about one magnetic run in fifty ended in another state."}, "notes": ["A learned potential took the relaxation's first steps, and DFT finished it. No distortion of lower symmetry was looked for, except any that an order of spins or orbitals brings, so the crystal may be unstable against one.", "The hull is built from a list of measured and predicted phases of these elements, in the same method. Most of those were relaxed by a learned potential and then loosely by DFT, which in a few left the potential's cell as it was.", "In our tests the cohesive energies of 22 transition metals missed by 0.4 eV per atom on average, and a compound carries its elements' errors in proportion.", "A label such as K1 counts that element's sites, in the structure's order.", "The formation energy is relative to bcc K, fcc Pd (ferromagnetic in r²SCAN, unlike the real metal; the moments lower that metal by about 10 meV per Pd atom), hcp Sc (ferromagnetic in r²SCAN, unlike the real metal; the moments lower that metal by about 40 meV per Sc atom) and O₂ molecules.", "Our list of phases has no other structure of this formula, so none was compared.", "Its gap is called direct or indirect in the zone of the magnetic cell, which is twice as large as the crystal's primitive cell and folds its bands.", "r²SCAN can choose the wrong magnetic order, or give one to a crystal that really has none."], "caution": "Some of these results are doubtful; see the notes after them.", "structure": {"cell": {"a": 5.665, "b": 9.464, "c": 6.404, "beta": 108.39}, "sites": [["K", "2a", 0, 0, 0], ["K", "4g", 0, 0.3352, 0], ["Pd", "2d", 0, 0.5, 0.5], ["Sc", "4h", 0, 0.1641, 0.5], ["O", "4i", 0.2041, 0, 0.6946], ["O", "8j", 0.2246, 0.335, 0.6753]], "relaxed_in": "r²SCAN", "before_relaxation": {"source": "a calculated one from the Alexandria database", "space_group": "C2/m", "cell": {"a": 5.746, "b": 9.579, "c": 6.473, "beta": 108.6}, "sites": [["K", "2a", 0, 0, 0], ["K", "4g", 0, 0.3355, 0], ["Pd", "2d", 0, 0.5, 0.5], ["Sc", "4h", 0, 0.164, 0.5], ["O", "4i", 0.2016, 0, 0.6955], ["O", "8j", 0.2255, 0.3341, 0.6751]]}}, "values": {"formation_energy_eV_per_atom": -2.309, "energy_above_hull_meV_per_atom": 51, "cohesive_energy_eV_per_atom": 4.95, "band_gap_eV": 1.22, "gap_is_direct": false, "least_direct_gap_eV": 1.3, "density_g_per_cm3": 4.18, "volume_Å3_per_atom": 13.58, "magnetic_order": "antiferromagnetic", "kind_of_order_is_decided_in_this_method": true, "net_moment_μB_per_formula_unit": 0.0, "dimensions_of_bonding": 3, "is_polar": false, "nearest_neighbours_Å": {"Pd–O": 2.1, "Sc–O": 2.1, "K–O": 2.57}, "neighbours": {"K1": "6 O (2 at 2.57 and 4 at 2.67 Å)", "K2": "6 O (2 at 2.65, 2 at 2.70 and 2 at 2.76 Å)", "Pd": "6 O (4 at 2.10 and 2 at 2.38 Å)", "Sc": "6 O (2 at 2.10, 2 at 2.14 and 2 at 2.19 Å) [ScO₆ octahedron, angles 82 to 97°]", "O1": "2 Sc at 2.10 Å (96° apart), 1 Pd at 2.38 Å and 3 K (1 at 2.57 and 2 at 2.65 Å)", "O2": "1 Pd at 2.10 Å, 2 Sc at 2.14 and 2.19 Å and 3 K (1 at 2.67, 1 at 2.70 and 1 at 2.76 Å)"}, "shortest_distances_of_other_pairs_Å": {"Sc–Sc": 3.11, "K–K": 3.12, "Pd–Sc": 3.18, "K–Pd": 3.54, "K–Sc": 3.54}, "lowest_mixture_of_other_formulas": [{"formula": "KScO2", "space_group": "R-3m", "share_of_atoms": 0.667, "formation_energy_eV_per_atom": -3.025, "structure_is_from": "the Materials Project"}, {"formula": "K2PdO3", "space_group": "P6_3/mcm", "share_of_atoms": 0.167, "formation_energy_eV_per_atom": -1.136, "structure_is_from": "Alexandria"}, {"formula": "KPd2O3", "space_group": "R-3m", "share_of_atoms": 0.167, "formation_energy_eV_per_atom": -0.924, "structure_is_from": "the Materials Project"}], "energy_above_that_mixture_meV_per_atom": 51}, "notes_on_the_results": {"notes": ["Through its 6 O, Pd shares edges with 6 Sc. Through its 6 O, Sc shares edges with 3 Pd and 3 Sc. That count leaves out K.", "Without a U, the gap in r²SCAN of a compound with moments on an open d shell can be several times too narrow."]}, "run_times": {"relaxation_and_ground_state": ["The learned potential PET-MAD, first guess at the structure, which DFT may not use (12 atoms): 11 s on 4 vCPUs (Intel Xeon).", "r²SCAN single point, 10 runs: from 4 s (12 atoms, 45 k-points, light settings) to 17 s (12 atoms, 63 k-points, spin-polarised) on 4 vCPUs, summing to 75 s.", "r²SCAN single point, 5 runs (spin-polarised): from 5 s (24 atoms, 24 k-points, light settings) to 90 s (24 atoms, 147 k-points) on 16 vCPUs, summing to 2.3 min.", "r²SCAN relaxation (12 atoms, 63 k-points, spin-polarised, 6 steps): 8 s on 16 vCPUs (Intel Xeon).", "r²SCAN single point (24 atoms, 147 k-points, spin-polarised): 2.6 min on 16 vCPUs (Intel Xeon).", "r²SCAN single point with band energies, 2 runs (24 atoms, 147 k-points, spin-polarised): 51 s (bands at 80 k-points) and 2.0 min (bands at 51 k-points) on 16 vCPUs (Intel Xeon).", "Together these used 2.2 vCPU-hours."]}}